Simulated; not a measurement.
{"formula": "Nb3Ni2", "space_group": "I4/mmm", "property": "electric field gradients and quadrupole couplings", "method": {"name": "r²SCAN", "program": "our DFT code", "known_error": "In our tests on 74 crystals, 83 quadrupole couplings of various elements lay typically 10% from the measured ones, and within 25% four times in five, though small ones can be far off."}, "notes": ["The gradients are for atoms at rest. Vzz is the tensor's principal value of largest size. A coupling is the size of eQVzz/h, for the isotope's tabulated quadrupole moment Q (Stone, IAEA, INDC(NDS)-0833, 2021). A site's number counts its element's sites in the structure's order.", "The gradient at Ni is less sure than the known error says. In our repeats of gradients over 0.3 × 10²¹ V/m² that passed our other checks, our DFT code's and VASP's sizes differed by over a quarter at 17 of 48 sites of Ni and 12 of 44 of Ir, against 4% of all others."], "caution": "Some of these results are doubtful; see the notes after them.", "values": {"sites": {"Nb1": {"Vzz_1e21_V_per_m2": 5.39, "asymmetry": 0.0, "Vzz_axis": "along c (towards a neighbouring Ni)", "isotope": "93Nb", "quadrupole_coupling_size_MHz": 41.7, "highest_NQR_line_MHz": 6.95}, "Nb2": {"Vzz_1e21_V_per_m2": 1.62, "asymmetry": 0.0, "Vzz_axis": "along c (towards a neighbouring Ni)", "isotope": "93Nb", "quadrupole_coupling_size_MHz": 12.6, "highest_NQR_line_MHz": 2.09}, "Ni": {"Vzz_1e21_V_per_m2": -2.38, "asymmetry": 0.0, "isotope": "61Ni", "quadrupole_coupling_size_MHz": 9.32, "highest_NQR_line_MHz": 4.66}}}, "structure": {"cell": {"a": 3.199, "c": 14.758}, "sites": [["Nb", "2a", 0, 0, 0], ["Nb", "4e", 0, 0, 0.3831], ["Ni", "4e", 0, 0, 0.2049]], "relaxed_in": "r²SCAN", "starting_structure": "a calculated one from the Open Quantum Materials Database"}, "ground_state": {"method": "r²SCAN", "program": "our DFT code", "energy_above_hull_meV_per_atom": 105, "magnetic_order": "none"}, "notes_on_the_results": {"notes": ["By Löwdin's projections, Nb1's d orbitals hold 4.38 electrons, and dxy + dx²−y² − (dxz + dyz)/2 − dz² is +0.10, with z along the axis of Vzz; Nb2's d orbitals hold 4.37 electrons, and dxy + dx²−y² − (dxz + dyz)/2 − dz² is −0.01, with z along the axis of Vzz. These counts move charge from anions to cations, so they compare only between sites with like neighbours, and to about 0.03 electron. A positive imbalance makes Vzz more positive, but uneven p orbitals, which aren't counted, often outweigh it.", "At Ni, a coarser mesh of k-points may change the gradient by up to a quarter, or by 0.04 × 10²¹ V/m² where it is small.", "The remaining notes are on the crystal's structure and ground state.", "Another structure of this formula, one built by analogy with a form of V₃Ni₂, in space group P2/m, lies 33 meV per atom below the crystal."]}, "run_times": {"this_property": ["Our DFT code, r²SCAN single point with electric field gradients, 2 runs (5 atoms): 11 s (2,352 k-points) and 41 s (5,400 k-points) on 4 vCPUs.", "Our DFT code, r²SCAN single point (5 atoms, 1,125 k-points): 6 s on 4 vCPUs (AMD EPYC).", "Together these used 3.9 vCPU-minutes."]}}